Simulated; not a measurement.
{"material": "amorphous Ti₀.₇Hf₀.₃O₂ on 4H-SiC", "family": "amorphous insulators on GaN and silicon carbide", "design": {"channel": "4H-SiC", "host": "Ti", "guest": "Hf", "share": 0.3, "nitrogen": 0}, "what": "one cell of amorphous Ti₀.₇Hf₀.₃O₂", "formula": "Hf10Ti24O68", "method": "Quenched from the melt with the learned potential PET-MAD, which also gave the vibrations, and relaxed with its cell in r²SCAN (our DFT code). The gap with vibrations is from one snapshot, so its difference from the gap at rest is noisy. A gap is at Γ. It passes over one filled level for every 20 anions, and up to as many empty ones that are spread over fewer than ten atoms. The number of empty levels that are passed over is 1 in r²SCAN, 1 in HSE06, and in dielectric-dependent PBE0 1 at rest and 3 in the snapshot. So those four gaps may not all end on the same level. With 1 empty level passed over in each, and the same filled ones, the gaps would be 3.46, 4.64, 5.19 and 4.90 eV. Our DFT code is version 0.2.0, and VASP is version 6.6.1, in our patched build r10. PET-MAD gives forces in two ways, as the gradient of its energy and by a quicker direct prediction, which needn't agree with it. This cell was quenched with the gradient, and the glasses in the method's own check against measurements with the direct forces. The optical permittivity is from r²SCAN in VASP.", "check_against_measurements": {"summary": "Barriers for holes were compared with 18 photoemission values from three groups, mostly of simple oxides on GaN. A change of insulator within one group's values was 0.63 eV off, against 1.03 eV for predicting no change, but among the metal oxides alone it was hardly better than predicting no change. Barriers for electrons failed the same check (1.6 eV off, no better than no change), and oxynitrides, the interface's own dipole and the other properties are unchecked.", "properties": {"barrier for holes": {"bar": "missed, with an error in a change of 0.63 eV, where 0.5 was allowed and predicting no change gives 1.03", "least_change_taken_as_resolved": "0.65 eV"}}, "failed": {"barrier for electrons": "an error in a change of 1.63 eV, against a bar of 0.50 and 1.60 for predicting no change"}}, "known_limit": "Against 12 measured cases on GaN and SiC, ten of this method's conduction edges were within about 0.8 eV, as often high as low. MgO's was about 3 eV too low, and that of an oxide of Al and Ti 1.5 eV too high. So a change in the barrier for electrons between insulators was no better than predicting none.", "caveats": ["By our own rule, a cell is partly crystallised if its cations' strongest Bragg peak is over half a perfect crystal's. Glassy ones have 0.15 to 0.4 of it, and some lie between.", "The hybrid's gaps of these glasses can miss those of real films by about 2 eV either way. Silica's is 9.9 eV against a measured 8.9 (Afanas'ev and Stesmans, 2000), and MgO's barriers on GaN are 2.3 eV for holes and 0.1 for electrons, against a measured 1.2 and 2.8 (Supardan and colleagues, 2019)."], "quench_ps": 14.1, "partly_crystallised": false, "density_g_cm3": 4.922, "optical_permittivity_zz": 4.41, "gap_ev": {"r2scan": 3.462, "hse06": 4.639, "dielectric_dependent_pbe0": 5.187, "dielectric_dependent_pbe0_with_vibrations": 5.024}, "cations": {"Hf": {"anions_around": 6.4, "median_bond_angstrom": 2.091}, "Ti": {"anions_around": 5.25, "median_bond_angstrom": 1.907}}, "largest_force_left_ev_angstrom": 0.039, "structure_from_learned_potential": {"lattice_angstrom": [[11.109, 0.0, 0.0], [0.0, 11.109, 0.0], [0.0, 0.0, 11.109]], "sites_fractional": [["O", 0.1715, 0.7261, 0.9798], ["Hf", 0.0874, 0.0913, 0.2643], ["Ti", 0.2334, 0.278, 0.3883], ["Ti", 0.7685, 0.2548, 0.8438], ["O", 0.6154, 0.696, 0.246], ["O", 0.1424, 0.4485, 0.7844], ["O", 0.9434, 0.7949, 0.925], ["Ti", 0.4319, 0.5094, 0.0417], ["Hf", 0.5283, 0.852, 0.9008], ["Ti", 0.4838, 0.892, 0.6035], ["O", 0.3866, 0.2078, 0.0126], ["O", 0.2063, 0.2463, 0.211], ["Ti", 0.9937, 0.1574, 0.956], ["Ti", 0.2395, 0.8364, 0.109], ["O", 0.1416, 0.5944, 0.5061], ["O", 0.6584, 0.7132, 0.8103], ["O", 0.4515, 0.4014, 0.1704], ["O", 0.9839, 0.9649, 0.339], ["Ti", 0.1798, 0.4749, 0.6204], ["O", 0.885, 0.7035, 0.1368], ["Ti", 0.8964, 0.8931, 0.4499], ["Hf", 0.3317, 0.941, 0.3841], ["O", 0.8346, 0.8884, 0.7351], ["O", 0.6294, 0.1786, 0.1288], ["O", 0.5184, 0.945, 0.2149], ["O", 0.5658, 0.2676, 0.6189], ["O", 0.5974, 0.9919, 0.6462], ["O", 0.7693, 0.4191, 0.7755], ["O", 0.3842, 0.5939, 0.8849], ["Ti", 0.5432, 0.1657, 0.9937], ["O", 0.5156, 0.7124, 0.5841], ["O", 0.7844, 0.1435, 0.73], ["Ti", 0.967, 0.2922, 0.5201], ["O", 0.5069, 0.8654, 0.4254], ["O", 0.2667, 0.453, 0.0086], ["O", 0.4254, 0.8186, 0.7568], ["O", 0.9618, 0.732, 0.4785], ["Ti", 0.7891, 0.1408, 0.1471], ["O", 0.6177, 0.7763, 0.0394], ["O", 0.2245, 0.6436, 0.7181], ["O", 0.6126, 0.0932, 0.4081], ["O", 0.1732, 0.3379, 0.5353], ["Ti", 0.428, 0.4541, 0.3255], ["O", 0.5497, 0.5042, 0.7135], ["O", 0.1415, 0.2271, 0.969], ["O", 0.2558, 0.117, 0.3943], ["Hf", 0.6819, 0.1391, 0.5672], ["O", 0.2587, 0.4655, 0.3195], ["O", 0.4095, 0.6324, 0.1278], ["Hf", 0.2418, 0.6501, 0.348], ["O", 0.9832, 0.1076, 0.1165], ["O", 0.9364, 0.3056, 0.8801], ["Ti", 0.6418, 0.9588, 0.3295], ["O", 0.8128, 0.1526, 0.9762], ["O", 0.3995, 0.3259, 0.432], ["O", 0.1476, 0.8533, 0.7544], ["O", 0.9772, 0.442, 0.6269], ["O", 0.5611, 0.0198, 0.9201], ["O", 0.0506, 0.2337, 0.3795], ["Ti", 0.2558, 0.2892, 0.061], ["O", 0.8139, 0.5872, 0.9181], ["O", 0.2129, 0.9635, 0.2344], ["O", 0.1656, 0.9503, 0.0176], ["O", 0.7655, 0.0023, 0.2278], ["O", 0.0028, 0.0343, 0.8454], ["Ti", 0.0267, 0.6406, 0.0947], ["Ti", 0.8853, 0.424, 0.2545], ["Ti", 0.5017, 0.4018, 0.5704], ["Ti", 0.2068, 0.5727, 0.8885], ["O", 0.571, 0.4799, 0.4425], ["O", 0.9255, 0.4627, 0.4101], ["Hf", 0.7263, 0.635, 0.0979], ["Ti", 0.6634, 0.5404, 0.8359], ["O", 0.942, 0.6523, 0.7057], ["Hf", 0.4121, 0.634, 0.7102], ["O", 0.1412, 0.7082, 0.2033], ["Hf", 0.9483, 0.4748, 0.8119], ["O", 0.751, 0.4974, 0.207], ["O", 0.3942, 0.8443, 0.028], ["Hf", 0.6063, 0.679, 0.4328], ["O", 0.6135, 0.2759, 0.8945], ["O", 0.0181, 0.9235, 0.5794], ["Ti", 0.9056, 0.5807, 0.5296], ["O", 0.0453, 0.5531, 0.9466], ["O", 0.8272, 0.0219, 0.5339], ["O", 0.2261, 0.8041, 0.4602], ["O", 0.8131, 0.2625, 0.5092], ["O", 0.7521, 0.6104, 0.5242], ["O", 0.8484, 0.2679, 0.2292], ["Ti", 0.494, 0.7903, 0.1674], ["O", 0.7366, 0.8325, 0.4097], ["O", 0.3553, 0.9745, 0.5607], ["O", 0.0025, 0.1735, 0.6305], ["Ti", 0.8382, 0.7511, 0.805], ["Ti", 0.9296, 0.0343, 0.6737], ["Hf", 0.1116, 0.7659, 0.5999], ["O", 0.0068, 0.4947, 0.1677], ["O", 0.3504, 0.4813, 0.6137], ["O", 0.343, 0.7958, 0.2566], ["O", 0.5985, 0.5258, 0.9874], ["O", 0.418, 0.6184, 0.377], ["Ti", 0.0824, 0.8788, 0.8948]]}, "structure_after_r2scan": {"lattice_angstrom": [[10.991, -0.089, 0.349], [-0.089, 11.045, -0.304], [0.349, -0.304, 11.196]], "sites_fractional": [["O", 0.1872, 0.6934, 0.0194], ["Hf", 0.0818, 0.0728, 0.2344], ["Ti", 0.2488, 0.2575, 0.3747], ["Ti", 0.7576, 0.2632, 0.849], ["O", 0.6293, 0.7192, 0.2513], ["O", 0.1367, 0.4455, 0.7783], ["O", 0.9031, 0.8285, 0.9371], ["Ti", 0.4362, 0.5058, 0.02], ["Hf", 0.5135, 0.8339, 0.9105], ["Ti", 0.4883, 0.8992, 0.6117], ["O", 0.3677, 0.168, 0.9921], ["O", 0.2222, 0.2197, 0.2049], ["Ti", 0.9826, 0.1905, 0.9644], ["Ti", 0.2289, 0.8244, 0.1358], ["O", 0.1388, 0.5952, 0.5214], ["O", 0.6537, 0.7202, 0.8071], ["O", 0.4218, 0.3755, 0.1221], ["O", 0.9771, 0.9565, 0.3246], ["Ti", 0.1833, 0.4727, 0.6197], ["O", 0.8942, 0.691, 0.1316], ["Ti", 0.9124, 0.892, 0.454], ["Hf", 0.3501, 0.9393, 0.3931], ["O", 0.8397, 0.897, 0.7305], ["O", 0.6021, 0.1689, 0.1328], ["O", 0.5035, 0.9391, 0.242], ["O", 0.5663, 0.2766, 0.5778], ["O", 0.6028, 0.0064, 0.6419], ["O", 0.7665, 0.4179, 0.7674], ["O", 0.3999, 0.6158, 0.8887], ["Ti", 0.5333, 0.151, 0.991], ["O", 0.5211, 0.7151, 0.5846], ["O", 0.7833, 0.1541, 0.73], ["Ti", 0.9884, 0.2813, 0.5208], ["O", 0.5206, 0.8611, 0.4363], ["O", 0.2743, 0.4473, 0.9791], ["O", 0.4237, 0.8246, 0.761], ["O", 0.9787, 0.738, 0.486], ["Ti", 0.7644, 0.1387, 0.1464], ["O", 0.6088, 0.7638, 0.0408], ["O", 0.2279, 0.6451, 0.7296], ["O", 0.6527, 0.0835, 0.3995], ["O", 0.178, 0.3405, 0.5172], ["Ti", 0.41, 0.4704, 0.2834], ["O", 0.5522, 0.5064, 0.7008], ["O", 0.1329, 0.2482, 0.9843], ["O", 0.3106, 0.1218, 0.4029], ["Hf", 0.6929, 0.1475, 0.563], ["O", 0.2484, 0.4748, 0.2901], ["O", 0.4402, 0.6022, 0.1492], ["Hf", 0.232, 0.6534, 0.3656], ["O", 0.9637, 0.1164, 0.1103], ["O", 0.922, 0.3277, 0.89], ["Ti", 0.6571, 0.9412, 0.3238], ["O", 0.7955, 0.1711, 0.9825], ["O", 0.4076, 0.3477, 0.3937], ["O", 0.1213, 0.8497, 0.7933], ["O", 0.979, 0.4446, 0.6181], ["O", 0.5655, 0.0002, 0.9258], ["O", 0.0677, 0.1997, 0.3768], ["Ti", 0.2723, 0.2836, 0.06], ["O", 0.811, 0.5999, 0.9046], ["O", 0.2208, 0.9598, 0.2575], ["O", 0.1249, 0.9324, 0.0645], ["O", 0.7531, 0.983, 0.1923], ["O", 0.9986, 0.0598, 0.8532], ["Ti", 0.0357, 0.6167, 0.1112], ["Ti", 0.8605, 0.4241, 0.25], ["Ti", 0.505, 0.4095, 0.5299], ["Ti", 0.207, 0.5713, 0.8927], ["O", 0.602, 0.4958, 0.4309], ["O", 0.9136, 0.4847, 0.3941], ["Hf", 0.731, 0.6363, 0.0854], ["Ti", 0.6597, 0.5419, 0.8164], ["O", 0.9512, 0.6633, 0.7099], ["Hf", 0.4163, 0.6357, 0.708], ["O", 0.1253, 0.7032, 0.2332], ["Hf", 0.9456, 0.4848, 0.8055], ["O", 0.735, 0.4957, 0.1851], ["O", 0.3845, 0.8358, 0.0504], ["Hf", 0.6249, 0.6824, 0.4373], ["O", 0.5951, 0.2654, 0.8914], ["O", 0.0373, 0.934, 0.5884], ["Ti", 0.9142, 0.5847, 0.5288], ["O", 0.0383, 0.5637, 0.9433], ["O", 0.8456, 0.027, 0.5392], ["O", 0.2363, 0.8043, 0.4828], ["O", 0.8317, 0.2641, 0.5075], ["O", 0.7621, 0.6307, 0.5439], ["O", 0.8197, 0.2661, 0.2419], ["Ti", 0.4936, 0.7829, 0.1789], ["O", 0.7572, 0.8334, 0.411], ["O", 0.3632, 0.9803, 0.57], ["O", 0.014, 0.1853, 0.6399], ["Ti", 0.8302, 0.7638, 0.8038], ["Ti", 0.9352, 0.0423, 0.6767], ["Hf", 0.1111, 0.7712, 0.6238], ["O", 0.9984, 0.4641, 0.1581], ["O", 0.3548, 0.4832, 0.605], ["O", 0.3369, 0.7793, 0.266], ["O", 0.603, 0.5147, 0.9703], ["O", 0.4107, 0.6091, 0.383], ["Ti", 0.0431, 0.9138, 0.9211]]}, "run_times": ["r²SCAN and HSE06 on the channel's crystal in our DFT code (8 atoms): 8 s on 16 vCPUs (Intel Xeon).", "melt and quench of the insulator on the channel with PET-MAD, 10 runs (279 atoms): 821 to 2,908 s each on 16 vCPUs (AMD EPYC, Intel Xeon).", "r²SCAN relaxation of the stack in our DFT code, 10 runs (375 atoms): 236 to 998 s each on 16 vCPUs (AMD EPYC, Intel Xeon).", "melt, quench and vibrations of the glass with PET-MAD, on its energy's gradient, 6 runs (102 atoms): 4,078 to 4,319 s each on 4 vCPUs (AMD EPYC).", "r²SCAN relaxation of the glass in our DFT code, 6 runs (102 atoms): 180 to 432 s each on 16 vCPUs (AMD EPYC).", "levels of the glass in our DFT code, once with HSE06 and twice with dielectric-dependent PBE0, 6 runs (102 atoms): 377 to 1,117 s each on 16 vCPUs (AMD EPYC, Intel Xeon)."]}